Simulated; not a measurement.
{"formula": "Ba2Pb(AsO4)2", "space_group": "R-3m", "property": "Bader charges", "method": {"name": "r²SCAN, with Bader's analysis of the density", "program": "our DFT code", "known_error": "In our tests on over 100 crystals, our DFT code's and VASP's mean charges of an element differed by 0.01 e in the median, and by about 0.3 e at most, in perchlorates, where our DFT code's match a calculation with all the electrons."}, "notes": ["A Bader charge is not an oxidation state: in a salt it's usually smaller, and in an alloy it also counts how the atoms share the space.", "Our own script averages the atoms' charges, and gives any maximum of the density on a bond between two like atoms of a non-metal or metalloid to those atoms.", "The values leave out spin–orbit coupling.", "The remaining notes are on the crystal's structure and ground state.", "The gap in r²SCAN is typically 20 to 30% too narrow, by our tests.", "With spin–orbit coupling a gap in r²SCAN is usually too narrow, so it needn't be nearer the real one than the gap without."], "structure": {"cell": {"a": 5.744, "c": 21.023}, "sites": [["Ba", "6c", 0, 0, 0.2051], ["Pb", "3a", 0, 0, 0], ["As", "6c", 0, 0, 0.4037], ["O", "6c", 0, 0, 0.3243], ["O", "18h", 0.1608, 0.8392, 0.5687]], "relaxed_in": "r²SCAN", "starting_structure": "a calculated one, made by putting other elements into a structure from the Materials Project or the Crystallography Open Database and relaxing it with the learned potential PET-OMat"}, "values": {"mean_charges_e": {"Ba": 1.65, "Pb": 1.5, "As": 2.79, "O": -1.3}, "mean_basin_volumes_Å3": {"Ba": 22.2, "Pb": 21.9, "As": 7.6, "O": 14.9}}, "ground_state": {"method": "r²SCAN", "program": "our DFT code", "energy_above_hull_meV_per_atom": 11, "magnetic_order": "none"}, "run_times": {"this_property": ["Our DFT code, r²SCAN single point with Bader charges (13 atoms, 196 k-points): 18 s on 4 vCPUs (Intel Xeon)."]}}